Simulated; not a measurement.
{"formula": "Ge3SiO8", "space_group": "P3_221", "property": "orbital make-up of the electronic states", "method": {"name": "r²SCAN, with Löwdin's projections of the states", "program": "our DFT code", "known_error": "In our tests on 61 crystals, our DFT code and VASP agreed within 0.05 eV on a centre and 1 point on a share nine times in ten, but another choice of orbitals often changes a share by 10 to 60% of itself, and typically moves a centre by 0.1 eV, or by 0.3 for an early metal's d and 0.7 for a metal's p."}, "notes": ["Our DFT code projects the states on free atoms' orbitals, made orthogonal by Löwdin's method, and our own script averages over energy, so counts and shares are approximate.", "A shell's centre is the mean energy of the middle 80% of its filled states, over all its element's atoms, and its marks are the means around their 10% and 90% points. Its count includes its share of the bonds, so a formally empty shell has one too.", "What a shell has below the lowest energy that is counted, as in the 2s bands of N, O and F, is left out, so its count can be short.", "Energies are from the valence-band top, and states are counted down to −12 eV, or −17 for Ge 4s. A shell may have gaps between its marks, so its centre is a mean and needn't be a level. Weight in a distant band can pull a mark far out, and the centre too.", "The shares of the highest filled and the lowest empty state are means over any states that are degenerate with them. Those within 0.3 eV can differ, since a flatter band nearby can outweigh that state.", "The rest of the states lies in shells that aren't named, such as most elements' outer s, or in no orbital, as between the atoms.", "The remaining notes are on the crystal's structure and ground state.", "The gap in r²SCAN is typically 20 to 30% too narrow, by our tests."], "values": {"filled_shells": {"Ge 4s": {"electrons_per_atom": 0.5, "centre_eV": -7.44, "lower_mark_eV": -8.6, "upper_mark_eV": -4.6}, "Ge 4p": {"electrons_per_atom": 1.0, "centre_eV": -3.96, "lower_mark_eV": -6.0, "upper_mark_eV": -1.6}, "Si 3p": {"electrons_per_atom": 0.9, "centre_eV": -3.9, "lower_mark_eV": -6.4, "upper_mark_eV": -1.6}, "O 2p": {"electrons_per_atom": 5.1, "centre_eV": -2.1, "lower_mark_eV": -6.0, "upper_mark_eV": -0.3}}, "shares_within_0.3_eV_of_the_valence_band_top_percent": {"O 2p": 98, "the rest": 1}, "shares_within_0.3_eV_of_the_conduction_band_bottom_percent": {"Ge 4s": 50, "O 2p": 16, "Ge 4p": 3, "Si 3p": 1, "the rest": 30}, "shares_of_the_highest_filled_state_percent": {"O 2p": 99, "the rest": 1}, "shares_of_the_lowest_empty_state_percent": {"Ge 4s": 53, "O 2p": 15, "Ge 4p": 1, "the rest": 32}}, "structure": {"cell": {"a": 9.944, "c": 5.6}, "sites": [["Ge", "3a", 0.2703, 0, "2/3"], ["Ge", "6c", 0.2274, 0.73, 0.0142], ["Si", "3a", 0.7774, 0, "2/3"], ["O", "6c", 0.0523, 0.7101, 0.109], ["O", "6c", 0.0579, 0.1987, 0.0944], ["O", "6c", 0.1476, 0.4494, 0.4339], ["O", "6c", 0.1943, 0.5485, 0.9233]], "relaxed_in": "r²SCAN", "starting_structure": "an ordered model of a disordered alloy, made by putting other elements into a structure from the Materials Project or the Crystallography Open Database and relaxing it with the learned potential PET-OMat"}, "ground_state": {"method": "r²SCAN", "program": "our DFT code", "energy_above_hull_meV_per_atom": 51, "magnetic_order": "none"}, "run_times": {"this_property": ["Our DFT code, r²SCAN single point with density of states (36 atoms, 45 k-points, 490-point k-mesh for the density of states): 77 s on 16 vCPUs (AMD EPYC)."]}}